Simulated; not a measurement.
{"formula": "Ba5Al2Se8", "space_group": "Cmce", "property": "orbital make-up of the electronic states", "method": {"name": "r²SCAN+rVV10, with Löwdin's projections of the states", "program": "our DFT code", "known_error": "In our tests on 61 crystals, our DFT code and VASP agreed within 0.05 eV on a centre and 1 point on a share nine times in ten, but another choice of orbitals often changes a share by 10 to 60% of itself, and typically moves a centre by 0.1 eV, or by 0.3 for an early metal's d and 0.7 for a metal's p."}, "notes": ["Our DFT code projects the states on free atoms' orbitals, made orthogonal by Löwdin's method, and our own script averages over energy, so counts and shares are approximate.", "A shell's centre is the mean energy of the middle 80% of its filled states, over all its element's atoms, and its marks are the means around their 10% and 90% points. Its count includes its share of the bonds, so a formally empty shell has one too.", "Energies are from the valence-band top, and states are counted down to −17 eV. A shell may have gaps between its marks, so its centre is a mean and needn't be a level. Weight in a distant band can pull a mark far out, and the centre too.", "The shares of the highest filled and the lowest empty state are means over any states that are degenerate with them. Those within 0.3 eV can differ, since a flatter band nearby can outweigh that state.", "The rest of the states lies in shells that aren't named, such as most elements' outer s, or in no orbital, as between the atoms. Most metals' empty p shells aren't projected on, so their neighbours' counts and shares take in part of that weight.", "The empty d shell of Ba is projected on for the shares, and not for the counts.", "The d shell of Ba is wide enough to take in part of the neighbours' states, so its weight in the filled states can be too high.", "These states are calculated without spin–orbit coupling, which would split Ba 5p and Se 4p.", "The remaining notes are on the crystal's structure and ground state.", "The gap in r²SCAN+rVV10 is typically 20 to 30% too narrow, by our tests."], "values": {"filled_shells": {"Ba 5p": {"electrons_per_atom": 6.0, "centre_eV": -12.42, "lower_mark_eV": -13.1, "upper_mark_eV": -11.3}, "Al 3p": {"electrons_per_atom": 1.8, "centre_eV": null, "lower_mark_eV": null, "upper_mark_eV": -2.0}, "Se 4p": {"electrons_per_atom": 5.2, "centre_eV": -1.56, "lower_mark_eV": -3.4, "upper_mark_eV": -0.4}}, "shares_within_0.3_eV_of_the_valence_band_top_percent": {"Se 4p": 90, "Ba 5d": 7, "the rest": 3}, "shares_within_0.3_eV_of_the_conduction_band_bottom_percent": {"Ba 5d": 71, "Se 4p": 9, "Al 3p": 5, "the rest": 15}, "shares_of_the_highest_filled_state_percent": {"Se 4p": 92, "Ba 5d": 6, "the rest": 2}, "shares_of_the_lowest_empty_state_percent": {"Ba 5d": 69, "Se 4p": 8, "Al 3p": 6, "the rest": 16}}, "structure": {"cell": {"a": 23.419, "b": 12.493, "c": 12.248}, "sites": [["Ba", "8e", 0.25, 0.2447, 0.25], ["Ba", "16g", 0.0971, 0.1581, 0.5054], ["Ba", "16g", 0.1007, 0.0055, 0.8444], ["Al", "8d", 0.2501, 0, 0], ["Al", "8f", 0, 0.1854, 0.2306], ["Se", "8f", 0, 0.0251, 0.3472], ["Se", "8f", 0, 0.146, 0.0347], ["Se", "16g", 0.0926, 0.246, 0.7574], ["Se", "16g", 0.187, 0.0005, 0.651], ["Se", "16g", 0.188, 0.1505, 0.0032]], "relaxed_in": "r²SCAN+rVV10", "starting_structure": "a calculated one from the Materials Cloud three-dimensional crystals database, as copied in the data set Massive Atomic Diversity"}, "ground_state": {"method": "r²SCAN+rVV10", "program": "our DFT code", "energy_above_hull_meV_per_atom": 0, "magnetic_order": "none"}, "notes_on_the_results": {"notes": ["Part of Al 3p lies far down, among the s bands, which pull its lower mark down to −12.7 eV, and can pull its centre too, which comes out at −5.83 eV, so neither is given as a value.", "The highest energy at which Ba 5p holds most of the states is −11.99 eV, with no empty range between that and the next filled states."]}, "run_times": {"this_property": ["Our DFT code, r²SCAN+rVV10 single point with density of states, 2 runs (60 atoms, 3×3×3 k-mesh, 5×5×5 k-mesh for the density of states): 4.1 to 4.2 min each on 16 vCPUs (AMD EPYC).", "Of these, the runs added for the analysis of the shells (methods run: r²SCAN+rVV10) used 66 vCPU-minutes.", "Of these, the runs added for the analysis of the band edges (methods run: r²SCAN+rVV10) used 68 vCPU-minutes.", "A calculation may also rest on runs that weren't added for it."]}}